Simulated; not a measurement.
{"formula": "Ni3Te2", "space_group": "P2_1/m", "property": "relaxed structure and formation energy", "method": {"name": "r²SCAN", "program": "dft", "known_error": "On compounds other than oxides and halides in our tests, it missed measured formation enthalpies by 0.06 eV per atom and volumes by 1.6% on average. Its competing phases and elements may have used any of our builds. Put on one zero, their energies agreed within 0.13 meV per atom in nine of ten, but about one magnetic run in fifty ended in another state."}, "notes": ["A learned potential took the relaxation's first steps, and DFT finished it. No distortion of lower symmetry was looked for, except any that an order of spins or orbitals brings, so the crystal may be unstable against one.", "The values with spin–orbit coupling rest on a further run, with no atom moved. All the others leave it out.", "The hull is built from a list of measured and predicted phases of these elements, in the same method. Most of those were relaxed by a learned potential and then loosely by DFT, which in a few left the potential's cell as it was.", "In our tests the cohesive energies of 22 transition metals missed by 0.4 eV per atom on average, and a compound carries its elements' errors in proportion.", "The states at the Fermi level are averaged over about 0.1 eV.", "A label such as Ni1 counts that element's sites, in the structure's order.", "The formation energy is relative to ferromagnetic fcc Ni and trigonal Te.", "A real form can lie above another if it is made at high pressure or temperature. DFT can also misrank two forms, as r²SCAN puts rutile above anatase, and hcp Co above bcc."], "structure": {"cell": {"a": 6.075, "b": 3.787, "c": 7.534, "beta": 91.09}, "sites": [["Ni", "2e", 0.0096, 0.25, 0.3723], ["Ni", "2e", 0.2891, 0.25, 0.6338], ["Ni", "2e", 0.9915, 0.25, 0.8743], ["Te", "2e", 0.714, 0.25, 0.6169], ["Te", "2e", 0.7265, 0.25, 0.1221]], "relaxed_in": "r²SCAN", "before_relaxation": {"source": "a measured one from the Crystallography Open Database", "space_group": "P2_1/m", "cell": {"a": 6.088, "b": 3.793, "c": 7.538, "beta": 91.16}, "sites": [["Ni", "2e", 0.007, 0.25, 0.373], ["Ni", "2e", 0.298, 0.25, 0.633], ["Ni", "2e", 0.992, 0.25, 0.873], ["Te", "2e", 0.7126, 0.25, 0.6212], ["Te", "2e", 0.7158, 0.25, 0.1181]]}}, "values": {"formation_energy_eV_per_atom": -0.148, "energy_above_hull_meV_per_atom": 13, "cohesive_energy_eV_per_atom": 3.85, "band_gap_eV": 0.0, "states_at_fermi_level_per_eV_per_atom": 0.74, "unenhanced_sommerfeld_coefficient_mJ_per_K2_per_mol_of_atoms": 1.74, "density_g_per_cm3": 8.27, "volume_Å3_per_atom": 17.33, "magnetic_order": "none", "formation_energy_with_spin_orbit_eV_per_atom": -0.139, "band_gap_with_spin_orbit_eV": 0.0, "states_at_fermi_level_with_spin_orbit_per_eV_per_atom": 0.75, "dimensions_of_bonding": 3, "is_polar": false, "nearest_neighbours_Å": {"Ni–Te": 2.49, "Ni–Ni": 2.58}, "neighbours": {"Ni1": "4 Te (3 at 2.53 and 1 at 2.60 Å) and 7 Ni at 2.58 to 2.70 Å [NiTe₄ tetrahedron, angles 93 to 118°]", "Ni2": "4 Ni (2 at 2.58 and 2 at 2.62 Å) and 5 Te (1 at 2.59, 2 at 2.64 and 2 at 2.67 Å) [1 more Te at 3.49 Å]", "Ni3": "4 Te (1 at 2.49 and 3 at 2.55 Å) and 5 Ni (1 at 2.58, 2 at 2.65 and 2 at 2.68 Å) [NiTe₄ tetrahedron, angles 96 to 116°]", "Te1": "7 Ni at 2.53 to 2.67 Å", "Te2": "6 Ni at 2.49 to 2.64 Å"}, "lowest_mixture_of_other_formulas": [{"formula": "Ni3Te4", "space_group": "Fd-3m", "share_of_atoms": 0.7, "formation_energy_eV_per_atom": -0.221, "structure_is_by_analogy": true}, {"formula": "Ni", "share_of_atoms": 0.3}], "energy_above_that_mixture_meV_per_atom": 6}, "measured": ["Measured at an unlisted temperature: a = 6.088 Å, b = 3.793 Å, c = 7.538 Å and β = 91.16° (Gulay and Olekseyuk, Journal of Alloys and Compounds 376, 131, 2004; COD 1533591). The relaxed volume is 0.4% smaller. In the measured cell, the relaxed fractional coordinates put every atom within 0.08 Å of its measured place.", "Measured: volume 17.41 Å³/atom (diffraction)."], "notes_on_the_results": {"notes": ["Through its 4 Te, Ni1 shares edges with 7 Ni, and corners with 9 Ni (Ni–Te–Ni 95 to 138°). Through its 5 Te, Ni2 shares edges with 8 Ni, and corners with 12 Ni (Ni–Te–Ni 122 to 138°). Through its 4 Te, Ni3 shares edges with 5 Ni, and corners with 11 Ni (Ni–Te–Ni 95 to 128°).", "The crystal lies 13 meV per atom above another structure of this formula, one built by analogy with a form of Ni₃Se₂, in space group R32. That structure has a formation energy of −0.162 eV per atom and 17.6 Å³ per atom, and is listed with 5 atoms in its primitive cell. On its own mesh of k-points, that structure's gap is zero in r²SCAN.", "The relaxed crystal is itself among the listed phases, one from the Materials Project, and the Materials Project or the COD lists a sample in its space group.", "No lower state came from starting with parallel or opposed spins. The first, coarse run had moments, which died in the relaxation."]}, "run_times": {"relaxation_and_ground_state": ["r²SCAN single point, 4 runs (10 atoms): from 10 s (48 k-points, spin-polarised) to 16 s (224 k-points, light settings) on 4 vCPUs (AMD EPYC), summing to 56 s.", "r²SCAN single point, 9 runs: from 7 s (10 atoms, 192 k-points, spin-polarised, light settings) to 29 s (20 atoms, 112 k-points, spin-polarised, light settings) on 16 vCPUs (AMD EPYC), summing to 2.2 min.", "r²SCAN relaxation, 2 runs (10 atoms, 216 k-points, spin-polarised, 7 steps): 32 to 39 s each on 16 vCPUs (AMD EPYC).", "r²SCAN single point with band energies (10 atoms, 256 k-points, bands at 356 k-points): 18 s on 16 vCPUs (AMD EPYC).", "r²SCAN single point with density of states (10 atoms, 108 k-points, 864-point k-mesh for the density of states): 21 s on 16 vCPUs (Intel Xeon).", "r²SCAN+SOC single point with density of states (10 atoms, 108 k-points, 864-point k-mesh for the density of states): 39 s on 16 vCPUs (AMD EPYC).", "Together these used 78 vCPU-minutes."]}}